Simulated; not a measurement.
{"material": "amorphous Zr₀.₇La₀.₃O₁.₈₅ on InAlAs₂", "family": "amorphous insulators on silicon, germanium and other cubic channels", "design": {"channel": "InAlAs2", "host": "Zr", "guest": "La", "share": 0.3, "nitrogen": 0}, "what": "one periodic stack of amorphous Zr₀.₇La₀.₃O₁.₈₅ and InAlAs₂(001), with two interfaces", "formula": "Al24In24La14Zr33As40O99", "method": "A stack is periodic, with two abrupt interfaces on InAlAs₂(001), and has no native oxide, interlayer, hydrogen or fixed charge. Both of the channel's faces end in Al and In. The insulator has just enough extra anions to take the electrons of the faces' cut bonds. The channel is an unstrained, ordered cell of eight atoms, and not a random alloy. The insulator was melted and quenched between the faces by the learned potential PET-MAD, with every mass set to 25 u, under restraints that keep the channel whole, its back bonds free of anions, the anions apart and the film unpolarised. Then r²SCAN relaxed it for up to about eight steps at one k-point, with the channel's inner planes held, and lined up the two sides by the potentials at their atoms. The insulator's edges are medians over 6 cells of the glass alone, which PET-MAD quenched and r²SCAN relaxed. They are from PBE0 with 1/ε∞ of exact exchange, in one snapshot of PET-MAD's zero-point and 300 K vibrations. The channel's edges are HSE06's at r²SCAN's lattice, with the valence edge raised as spin–orbit coupling raises r²SCAN's. The code is our DFT code, but for the channel's lattice and spin–orbit shift and the glass's ε∞, which are VASP's.", "check_against_measurements": {"summary": "This method failed its check, against internal photoemission from one group on 12 channels and photoemission from seven groups on silicon. Between channels, a change in the insulator's conduction edge over the channel's valence edge was 0.68 eV off (root mean square), where 0.5 was allowed and predicting no change gives 0.70. A change of insulator was 0.69 eV off for electrons, against 0.64, and 0.87 for holes, against 0.92. Without silica, both were about twice as far off as predicting no change. Against internal photoemission, the conduction edges of insulators other than silica lay 0.5 eV too low on silicon, on average, and 0.5 eV too high on germanium. Barriers for holes were 0.7 eV too high on average, and Al₂O₃'s and HfO₂'s on silicon 0.9 to 2.3 eV too high. Nine of the alloy channels weren't compared, SiGe among them. The channel's gap, which the barrier for electrons subtracts, is unchecked, as are the density, the permittivity and the bonds.", "properties": {}}, "caveats": ["The potential feels no long-range field, and it sets where the ions near the interface end up, and so the interface's dipole. Melting eight pairs again in r²SCAN moved their mean barriers by up to 0.7 eV, and the standard errors leave that out.", "A stack has a gap if r²SCAN gives it over 0.3 eV at its one k-point. The others are averaged in, and the mean is unsound if they are the majority.", "By our own rule, a cell is partly crystallised if its cations' strongest Bragg peak is over half a perfect crystal's. Glassy ones have 0.15 to 0.4 of it, and some lie between.", "The hybrid's gaps of these glasses can miss those of real films by about 2 eV either way. Silica's is 9.9 eV against a measured 8.9 (Afanas'ev and Stesmans, 2000)."], "this_stack": {"electron_barrier_ev": 1.481, "hole_barrier_ev": 2.884, "r2scan_gap_at_one_k_point_ev": 1.775}, "mean_of_all_stacks": {"electron_barrier_ev": 1.54, "hole_barrier_ev": 2.827, "percent_with_a_gap": 100.0}, "partly_crystallised": false, "strongest_bragg_peak_of_the_cations": 0.336, "mean_atom_of_the_channel_faces": {"bonds_to_insulator_anions": 2.125, "bonds_to_insulator_cations": 0.125, "bonds_along_the_face": 0.0, "share_with_under_four_bonds": 0.0}, "largest_force_left_ev_angstrom": 0.077, "quench_ps": 13.8, "structure_from_learned_potential": {"lattice_angstrom": [[11.771, 0.0, 0.0], [0.0, 11.771, 0.0], [0.0, 0.0, 32.128]], "sites_fractional": [["Al", 0.0197, 0.0317, 0.467], ["In", 0.2275, 0.2307, 0.4394], ["Al", 0.0221, 0.4945, 0.4814], ["In", 0.2153, 0.7332, 0.454], ["Al", 0.5103, 0.0419, 0.4661], ["In", 0.7362, 0.2324, 0.4527], ["Al", 0.5202, 0.5194, 0.4714], ["In", 0.7408, 0.717, 0.4588], ["As", 0.0967, 0.3861, 0.4117], ["As", 0.389, 0.1124, 0.4081], ["As", 0.0962, 0.8817, 0.4143], ["As", 0.3862, 0.6216, 0.4195], ["As", 0.6091, 0.3839, 0.4166], ["As", 0.895, 0.1253, 0.4133], ["As", 0.605, 0.8658, 0.4191], ["As", 0.8969, 0.6125, 0.417], ["Al", 0.9992, 0.2533, 0.3659], ["In", 0.2425, 0.9889, 0.3656], ["Al", 0.9913, 0.7476, 0.3677], ["In", 0.2501, 0.4989, 0.3687], ["Al", 0.5006, 0.2523, 0.3667], ["In", 0.7453, 0.9897, 0.371], ["Al", 0.4995, 0.7471, 0.3694], ["In", 0.7534, 0.5022, 0.3683], ["As", 0.1142, 0.125, 0.3206], ["As", 0.3858, 0.375, 0.3206], ["As", 0.1142, 0.625, 0.3206], ["As", 0.3858, 0.875, 0.3206], ["As", 0.6142, 0.125, 0.3206], ["As", 0.8858, 0.375, 0.3206], ["As", 0.6142, 0.625, 0.3206], ["As", 0.8858, 0.875, 0.3206], ["Al", 0.0, 0.0, 0.2748], ["In", 0.25, 0.25, 0.2748], ["Al", 0.0, 0.5, 0.2748], ["In", 0.25, 0.75, 0.2748], ["Al", 0.5, 0.0, 0.2748], ["In", 0.75, 0.25, 0.2748], ["Al", 0.5, 0.5, 0.2748], ["In", 0.75, 0.75, 0.2748], ["As", 0.1142, 0.375, 0.229], ["As", 0.3858, 0.125, 0.229], ["As", 0.1142, 0.875, 0.229], ["As", 0.3858, 0.625, 0.229], ["As", 0.6142, 0.375, 0.229], ["As", 0.8858, 0.125, 0.229], ["As", 0.6142, 0.875, 0.229], ["As", 0.8858, 0.625, 0.229], ["Al", 0.0, 0.25, 0.1832], ["In", 0.25, 0.0, 0.1832], ["Al", 0.0, 0.75, 0.1832], ["In", 0.25, 0.5, 0.1832], ["Al", 0.5, 0.25, 0.1832], ["In", 0.75, 0.0, 0.1832], ["Al", 0.5, 0.75, 0.1832], ["In", 0.75, 0.5, 0.1832], ["As", 0.1142, 0.125, 0.1374], ["As", 0.3858, 0.375, 0.1374], ["As", 0.1142, 0.625, 0.1374], ["As", 0.3858, 0.875, 0.1374], ["As", 0.6142, 0.125, 0.1374], ["As", 0.8858, 0.375, 0.1374], ["As", 0.6142, 0.625, 0.1374], ["As", 0.8858, 0.875, 0.1374], ["Al", 0.0038, 0.9993, 0.0936], ["In", 0.2482, 0.2529, 0.0898], ["Al", 0.0055, 0.4984, 0.0927], ["In", 0.2521, 0.7447, 0.0889], ["Al", 0.5001, 0.003, 0.0933], ["In", 0.7533, 0.244, 0.0913], ["Al", 0.4962, 0.5063, 0.0903], ["In", 0.7486, 0.7488, 0.0921], ["As", 0.1159, 0.3829, 0.0426], ["As", 0.3933, 0.1278, 0.0456], ["As", 0.1082, 0.8754, 0.046], ["As", 0.3897, 0.6291, 0.0379], ["As", 0.6175, 0.3796, 0.0483], ["As", 0.8953, 0.119, 0.047], ["As", 0.6126, 0.881, 0.0488], ["As", 0.8936, 0.6255, 0.0495], ["Al", 0.982, 0.2643, 0.0012], ["In", 0.2642, 0.9864, 0.0063], ["Al", 0.9806, 0.761, 0.9997], ["In", 0.2636, 0.4864, 0.9919], ["Al", 0.4926, 0.2731, 0.002], ["In", 0.7748, 0.9715, 0.0052], ["Al", 0.4976, 0.7817, 0.9961], ["In", 0.7768, 0.4808, 0.007], ["O", 0.5017, 0.6501, 0.7233], ["O", 0.4058, 0.2858, 0.6697], ["O", 0.2921, 0.1492, 0.5558], ["O", 0.5116, 0.0688, 0.8098], ["O", 0.4967, 0.9603, 0.5143], ["O", 0.8528, 0.8183, 0.978], ["O", 0.2751, 0.4667, 0.9251], ["O", 0.8784, 0.3535, 0.9809], ["O", 0.1899, 0.8126, 0.8884], ["O", 0.224, 0.8282, 0.5099], ["O", 0.7061, 0.0979, 0.741], ["Zr", 0.2982, 0.421, 0.6245], ["Zr", 0.6777, 0.7287, 0.6542], ["O", 0.7892, 0.7646, 0.5234], ["O", 0.8427, 0.7313, 0.6947], ["Zr", 0.878, 0.909, 0.5576], ["O", 0.3579, 0.0245, 0.6549], ["Zr", 0.6727, 0.3681, 0.8395], ["O", 0.7132, 0.2696, 0.7917], ["Zr", 0.4044, 0.2777, 0.535], ["O", 0.7915, 0.4857, 0.8508], ["O", 0.9336, 0.5118, 0.68], ["O", 0.7861, 0.4921, 0.5919], ["Zr", 0.9128, 0.0063, 0.8375], ["O", 0.6526, 0.8491, 0.7043], ["Zr", 0.1919, 0.4665, 0.8669], ["O", 0.3167, 0.1944, 0.9109], ["La", 0.0919, 0.7712, 0.7621], ["Zr", 0.3237, 0.6399, 0.7167], ["O", 0.383, 0.3561, 0.9827], ["O", 0.1451, 0.6423, 0.8449], ["O", 0.6072, 0.6221, 0.4971], ["Zr", 0.5145, 0.6177, 0.8691], ["La", 0.0107, 0.6923, 0.6517], ["O", 0.4071, 0.7492, 0.8905], ["O", 0.5624, 0.6446, 0.6072], ["O", 0.6957, 0.5658, 0.6756], ["O", 0.4971, 0.3257, 0.771], ["O", 0.9044, 0.1339, 0.697], ["O", 0.6365, 0.3529, 0.6428], ["Zr", 0.8434, 0.2337, 0.7453], ["La", 0.8939, 0.3411, 0.5545], ["O", 0.5199, 0.499, 0.9123], ["O", 0.3316, 0.7868, 0.6774], ["O", 0.6652, 0.7155, 0.8778], ["O", 0.0484, 0.0784, 0.8676], ["O", 0.2345, 0.0103, 0.7263], ["O", 0.5421, 0.2689, 0.8707], ["O", 0.3689, 0.9695, 0.8659], ["O", 0.0452, 0.3642, 0.51], ["O", 0.4003, 0.5442, 0.6624], ["Zr", 0.411, 0.1456, 0.8606], ["O", 0.7856, 0.7428, 0.6081], ["Zr", 0.4234, 0.3613, 0.9179], ["Zr", 0.5767, 0.7644, 0.7608], ["O", 0.3438, 0.4773, 0.7408], ["O", 0.7895, 0.5586, 0.9474], ["O", 0.9455, 0.6225, 0.7679], ["La", 0.3081, 0.9522, 0.552], ["O", 0.7094, 0.9663, 0.5584], ["O", 0.3501, 0.5678, 0.8437], ["La", 0.5923, 0.9114, 0.8532], ["O", 0.2325, 0.3632, 0.5723], ["Zr", 0.2733, 0.1786, 0.6923], ["Zr", 0.8031, 0.4176, 0.6528], ["Zr", 0.6391, 0.105, 0.5323], ["O", 0.2715, 0.5906, 0.6051], ["O", 0.0076, 0.5743, 0.592], ["Zr", 0.3366, 0.9993, 0.7745], ["Zr", 0.3825, 0.4317, 0.8014], ["La", 0.5896, 0.801, 0.544], ["O", 0.2036, 0.246, 0.7406], ["O", 0.3462, 0.3485, 0.8569], ["O", 0.7426, 0.2419, 0.5234], ["O", 0.4306, 0.1174, 0.7298], ["O", 0.8982, 0.7393, 0.8919], ["Zr", 0.2073, 0.9246, 0.6649], ["Zr", 0.662, 0.1598, 0.9151], ["Zr", 0.2928, 0.7392, 0.8354], ["Zr", 0.9791, 0.1348, 0.6367], ["O", 0.8969, 0.5263, 0.5131], ["O", 0.5343, 0.1689, 0.5761], ["La", 0.8211, 0.6857, 0.8237], ["Zr", 0.3989, 0.7049, 0.6234], ["O", 0.0552, 0.2111, 0.9587], ["Zr", 0.4973, 0.9548, 0.6831], ["La", 0.5357, 0.4541, 0.7065], ["O", 0.5485, 0.4919, 0.8252], ["La", 0.1103, 0.2216, 0.8053], ["O", 0.1394, 0.0936, 0.6562], ["O", 0.1965, 0.4178, 0.804], ["O", 0.5904, 0.0861, 0.6641], ["O", 0.071, 0.7078, 0.9624], ["Zr", 0.8729, 0.6348, 0.5609], ["O", 0.9452, 0.9831, 0.51], ["Zr", 0.5315, 0.2215, 0.6346], ["Zr", 0.0604, 0.6979, 0.9011], ["O", 0.4625, 0.8975, 0.7451], ["Zr", 0.755, 0.7154, 0.9348], ["O", 0.1256, 0.1256, 0.484], ["O", 0.3866, 0.8663, 0.9758], ["O", 0.5332, 0.8353, 0.6381], ["O", 0.2019, 0.8488, 0.6095], ["Zr", 0.1522, 0.2422, 0.5358], ["O", 0.0524, 0.5268, 0.9017], ["O", 0.5383, 0.0572, 0.8971], ["O", 0.2367, 0.8794, 0.8015], ["O", 0.7627, 0.2783, 0.8862], ["O", 0.9166, 0.1075, 0.7887], ["O", 0.1054, 0.3088, 0.8763], ["O", 0.9452, 0.8612, 0.8061], ["O", 0.1941, 0.3412, 0.6649], ["O", 0.6595, 0.0735, 0.4698], ["Zr", 0.8257, 0.5816, 0.7263], ["La", 0.5917, 0.4807, 0.5726], ["Zr", 0.5657, 0.1682, 0.7648], ["O", 0.9169, 0.9974, 0.6116], ["O", 0.3997, 0.7723, 0.5668], ["O", 0.1228, 0.6029, 0.4885], ["O", 0.9777, 0.3238, 0.762], ["O", 0.1524, 0.6215, 0.7026], ["O", 0.7647, 0.0155, 0.8653], ["O", 0.4469, 0.3629, 0.5944], ["O", 0.5555, 0.2545, 0.9533], ["O", 0.7057, 0.8529, 0.7911], ["La", 0.9024, 0.4022, 0.9083], ["O", 0.7717, 0.3814, 0.716], ["La", 0.814, 0.9427, 0.7298], ["O", 0.7381, 0.0706, 0.9561], ["O", 0.0718, 0.8508, 0.6943], ["La", 0.1199, 0.4284, 0.7261], ["O", 0.6076, 0.7442, 0.9627], ["O", 0.4865, 0.4306, 0.5136], ["Zr", 0.3183, 0.8909, 0.9157], ["O", 0.9832, 0.7765, 0.5681], ["O", 0.2812, 0.3054, 0.4946], ["O", 0.0292, 0.2003, 0.5773], ["O", 0.4872, 0.7491, 0.8154], ["La", 0.1645, 0.6805, 0.5542], ["O", 0.2921, 0.1332, 0.8136], ["O", 0.4916, 0.1739, 0.4977], ["O", 0.2107, 0.0095, 0.9436], ["O", 0.8816, 0.2852, 0.6294], ["O", 0.7015, 0.6278, 0.7662], ["Zr", 0.1451, 0.1566, 0.9127], ["O", 0.2744, 0.6867, 0.7728]]}, "structure_after_r2scan": {"lattice_angstrom": [[11.771, 0.0, 0.0], [0.0, 11.771, 0.0], [0.0, 0.0, 32.128]], "sites_fractional": [["Al", 0.0251, 0.0264, 0.467], ["In", 0.2258, 0.2284, 0.4413], ["Al", 0.018, 0.4899, 0.4783], ["In", 0.2142, 0.7258, 0.4516], ["Al", 0.5144, 0.0351, 0.4622], ["In", 0.7423, 0.2316, 0.4493], ["Al", 0.5263, 0.5175, 0.4697], ["In", 0.7389, 0.7194, 0.4581], ["As", 0.0981, 0.3823, 0.4108], ["As", 0.3863, 0.1138, 0.4077], ["As", 0.0967, 0.8771, 0.4131], ["As", 0.3888, 0.6202, 0.4188], ["As", 0.6104, 0.3808, 0.415], ["As", 0.9008, 0.1222, 0.4124], ["As", 0.6063, 0.8656, 0.4168], ["As", 0.8948, 0.6136, 0.4166], ["Al", 0.9999, 0.2519, 0.365], ["In", 0.242, 0.9885, 0.3657], ["Al", 0.9901, 0.746, 0.3671], ["In", 0.2505, 0.498, 0.3687], ["Al", 0.499, 0.2513, 0.3664], ["In", 0.7475, 0.9914, 0.3706], ["Al", 0.4981, 0.7462, 0.3685], ["In", 0.7531, 0.502, 0.368], ["As", 0.1142, 0.125, 0.3206], ["As", 0.3858, 0.375, 0.3206], ["As", 0.1142, 0.625, 0.3206], ["As", 0.3858, 0.875, 0.3206], ["As", 0.6142, 0.125, 0.3206], ["As", 0.8858, 0.375, 0.3206], ["As", 0.6142, 0.625, 0.3206], ["As", 0.8858, 0.875, 0.3206], ["Al", 0.0, 0.0, 0.2748], ["In", 0.25, 0.25, 0.2748], ["Al", 0.0, 0.5, 0.2748], ["In", 0.25, 0.75, 0.2748], ["Al", 0.5, 0.0, 0.2748], ["In", 0.75, 0.25, 0.2748], ["Al", 0.5, 0.5, 0.2748], ["In", 0.75, 0.75, 0.2748], ["As", 0.1142, 0.375, 0.229], ["As", 0.3858, 0.125, 0.229], ["As", 0.1142, 0.875, 0.229], ["As", 0.3858, 0.625, 0.229], ["As", 0.6142, 0.375, 0.229], ["As", 0.8858, 0.125, 0.229], ["As", 0.6142, 0.875, 0.229], ["As", 0.8858, 0.625, 0.229], ["Al", 0.0, 0.25, 0.1832], ["In", 0.25, 0.0, 0.1832], ["Al", 0.0, 0.75, 0.1832], ["In", 0.25, 0.5, 0.1832], ["Al", 0.5, 0.25, 0.1832], ["In", 0.75, 0.0, 0.1832], ["Al", 0.5, 0.75, 0.1832], ["In", 0.75, 0.5, 0.1832], ["As", 0.1142, 0.125, 0.1374], ["As", 0.3858, 0.375, 0.1374], ["As", 0.1142, 0.625, 0.1374], ["As", 0.3858, 0.875, 0.1374], ["As", 0.6142, 0.125, 0.1374], ["As", 0.8858, 0.375, 0.1374], ["As", 0.6142, 0.625, 0.1374], ["As", 0.8858, 0.875, 0.1374], ["Al", 0.002, 0.001, 0.0928], ["In", 0.2485, 0.2524, 0.0895], ["Al", 0.0046, 0.4994, 0.0918], ["In", 0.2509, 0.7459, 0.0886], ["Al", 0.4995, 0.0032, 0.0923], ["In", 0.7512, 0.2465, 0.0913], ["Al", 0.4966, 0.5056, 0.0895], ["In", 0.7474, 0.7502, 0.0921], ["As", 0.1153, 0.382, 0.0417], ["As", 0.3921, 0.1277, 0.0437], ["As", 0.1056, 0.8755, 0.0447], ["As", 0.3889, 0.6302, 0.0371], ["As", 0.6157, 0.3782, 0.0461], ["As", 0.8916, 0.1218, 0.0462], ["As", 0.6109, 0.8795, 0.0475], ["As", 0.8917, 0.6283, 0.0486], ["Al", 0.9784, 0.2669, 0.0003], ["In", 0.2605, 0.9869, 0.0041], ["Al", 0.9752, 0.7636, 0.9981], ["In", 0.2633, 0.4863, 0.9908], ["Al", 0.4918, 0.2713, 0.999], ["In", 0.7702, 0.9754, 0.0039], ["Al", 0.4946, 0.7829, 0.9943], ["In", 0.774, 0.4851, 0.0057], ["O", 0.4935, 0.6577, 0.718], ["O", 0.3928, 0.2921, 0.6679], ["O", 0.2928, 0.1564, 0.5556], ["O", 0.4995, 0.0697, 0.8074], ["O", 0.494, 0.9575, 0.5103], ["O", 0.8483, 0.8219, 0.9758], ["O", 0.2736, 0.4684, 0.9232], ["O", 0.8773, 0.3589, 0.9797], ["O", 0.1877, 0.8125, 0.8881], ["O", 0.2114, 0.8216, 0.5071], ["O", 0.6937, 0.1032, 0.7393], ["Zr", 0.2817, 0.4247, 0.6239], ["Zr", 0.6594, 0.7338, 0.6526], ["O", 0.7896, 0.7673, 0.5205], ["O", 0.8287, 0.7365, 0.6905], ["Zr", 0.8733, 0.9099, 0.5567], ["O", 0.348, 0.0348, 0.653], ["Zr", 0.6634, 0.3722, 0.8392], ["O", 0.7014, 0.2768, 0.7903], ["Zr", 0.4084, 0.2742, 0.5305], ["O", 0.784, 0.4894, 0.8491], ["O", 0.9186, 0.5139, 0.6771], ["O", 0.7694, 0.4921, 0.5889], ["Zr", 0.8986, 0.0099, 0.8365], ["O", 0.6409, 0.8562, 0.7028], ["Zr", 0.1855, 0.4686, 0.8658], ["O", 0.3081, 0.1951, 0.9085], ["La", 0.0817, 0.7802, 0.759], ["Zr", 0.3142, 0.6474, 0.7143], ["O", 0.3833, 0.3577, 0.9803], ["O", 0.1371, 0.6466, 0.843], ["O", 0.609, 0.6227, 0.4952], ["Zr", 0.5069, 0.6182, 0.8666], ["La", 0.0015, 0.6923, 0.6503], ["O", 0.4049, 0.7495, 0.8889], ["O", 0.5406, 0.6509, 0.6068], ["O", 0.6831, 0.5686, 0.6725], ["O", 0.4842, 0.3299, 0.7661], ["O", 0.8924, 0.133, 0.6963], ["O", 0.6175, 0.357, 0.6405], ["Zr", 0.8306, 0.2372, 0.7439], ["La", 0.8899, 0.3449, 0.5532], ["O", 0.5231, 0.4899, 0.906], ["O", 0.3196, 0.797, 0.6769], ["O", 0.6583, 0.7162, 0.875], ["O", 0.0352, 0.08, 0.866], ["O", 0.2261, 0.01, 0.7241], ["O", 0.5328, 0.2621, 0.8665], ["O", 0.3614, 0.9606, 0.8596], ["O", 0.0364, 0.3569, 0.5058], ["O", 0.377, 0.5495, 0.6614], ["Zr", 0.4015, 0.1419, 0.859], ["O", 0.7563, 0.7479, 0.6027], ["Zr", 0.4188, 0.3585, 0.9156], ["Zr", 0.5665, 0.7681, 0.7581], ["O", 0.3331, 0.4864, 0.7407], ["O", 0.7858, 0.5638, 0.9456], ["O", 0.9348, 0.6298, 0.7636], ["La", 0.3015, 0.9532, 0.5441], ["O", 0.7074, 0.9715, 0.5552], ["O", 0.3418, 0.5714, 0.8416], ["La", 0.5782, 0.9082, 0.8511], ["O", 0.1911, 0.3736, 0.576], ["Zr", 0.2619, 0.1843, 0.6914], ["Zr", 0.7882, 0.4178, 0.651], ["Zr", 0.642, 0.1096, 0.5281], ["O", 0.27, 0.594, 0.598], ["O", 0.9918, 0.5708, 0.5906], ["Zr", 0.3259, 0.0013, 0.7736], ["Zr", 0.3748, 0.4329, 0.7998], ["La", 0.5882, 0.8038, 0.5455], ["O", 0.1951, 0.2471, 0.741], ["O", 0.339, 0.3523, 0.8552], ["O", 0.7514, 0.2392, 0.518], ["O", 0.4214, 0.1186, 0.728], ["O", 0.8929, 0.7471, 0.8883], ["Zr", 0.1981, 0.9315, 0.6624], ["Zr", 0.6561, 0.1524, 0.9109], ["Zr", 0.2843, 0.7432, 0.8332], ["Zr", 0.9669, 0.137, 0.6356], ["O", 0.8978, 0.5306, 0.5115], ["O", 0.5463, 0.1891, 0.5716], ["La", 0.812, 0.6868, 0.8213], ["Zr", 0.3776, 0.7207, 0.6198], ["O", 0.0485, 0.2104, 0.9574], ["Zr", 0.4849, 0.9623, 0.6826], ["La", 0.5201, 0.4575, 0.7039], ["O", 0.54, 0.494, 0.821], ["La", 0.0971, 0.2245, 0.8049], ["O", 0.1287, 0.099, 0.655], ["O", 0.1861, 0.4194, 0.8032], ["O", 0.5784, 0.0904, 0.6605], ["O", 0.0641, 0.7107, 0.9603], ["Zr", 0.8584, 0.6339, 0.5596], ["O", 0.9472, 0.9785, 0.5092], ["Zr", 0.5152, 0.2226, 0.6316], ["Zr", 0.0542, 0.7013, 0.8994], ["O", 0.45, 0.8991, 0.7441], ["Zr", 0.7506, 0.7201, 0.9326], ["O", 0.1337, 0.1165, 0.4846], ["O", 0.383, 0.867, 0.9738], ["O", 0.5194, 0.8438, 0.6367], ["O", 0.2096, 0.8454, 0.6073], ["Zr", 0.1476, 0.2464, 0.5379], ["O", 0.0453, 0.5294, 0.8996], ["O", 0.5222, 0.0514, 0.897], ["O", 0.2215, 0.8824, 0.7992], ["O", 0.7536, 0.2807, 0.8847], ["O", 0.9011, 0.1127, 0.7887], ["O", 0.098, 0.3096, 0.8752], ["O", 0.9282, 0.8717, 0.7999], ["O", 0.181, 0.3453, 0.6662], ["O", 0.6618, 0.0739, 0.4658], ["Zr", 0.8138, 0.5877, 0.7228], ["La", 0.5711, 0.4842, 0.575], ["Zr", 0.5547, 0.173, 0.7637], ["O", 0.9105, 0.9974, 0.6108], ["O", 0.3978, 0.7848, 0.563], ["O", 0.1229, 0.5947, 0.4849], ["O", 0.9663, 0.3262, 0.7601], ["O", 0.1439, 0.6248, 0.6992], ["O", 0.7483, 0.0241, 0.8639], ["O", 0.4211, 0.3608, 0.5909], ["O", 0.5491, 0.2506, 0.9494], ["O", 0.6921, 0.8558, 0.79], ["La", 0.8946, 0.405, 0.9074], ["O", 0.7578, 0.3805, 0.713], ["La", 0.8061, 0.9462, 0.7302], ["O", 0.7325, 0.07, 0.9535], ["O", 0.0618, 0.8559, 0.6901], ["La", 0.1128, 0.434, 0.7277], ["O", 0.6026, 0.748, 0.9597], ["O", 0.4906, 0.4275, 0.5112], ["Zr", 0.3174, 0.8923, 0.9136], ["O", 0.9715, 0.7738, 0.5708], ["O", 0.2759, 0.3116, 0.4957], ["O", 0.0182, 0.1952, 0.5753], ["O", 0.4771, 0.7481, 0.8126], ["La", 0.1477, 0.6745, 0.5508], ["O", 0.2787, 0.1331, 0.8133], ["O", 0.4918, 0.169, 0.4937], ["O", 0.2076, 0.0101, 0.9409], ["O", 0.8673, 0.286, 0.6272], ["O", 0.6916, 0.6332, 0.7632], ["Zr", 0.1358, 0.1569, 0.911], ["O", 0.2614, 0.6927, 0.7704]]}, "definitions": "The barrier for holes is the channel's valence edge less the insulator's, and that for electrons is the insulator's conduction edge less the channel's. By our own rule, the glass's valence edge passes over one filled level for every 20 anions, which in oxides usually puts it 0.2 to 0.7 eV under the highest, and with nitrogen can put it further. Its conduction edge passes over up to as many empty levels that are spread over fewer than ten atoms.", "run_times": ["r²SCAN and HSE06 on the channel's crystal in our DFT code (8 atoms): 322 s on 16 vCPUs (Intel Xeon).", "melt, quench and vibrations of the glass with PET-MAD, 6 runs (97 atoms): 1,274 to 2,112 s each on 4 vCPUs (AMD EPYC, Intel Xeon).", "r²SCAN relaxation of the glass in our DFT code, 6 runs (97 atoms): 145 to 419 s each on 16 vCPUs (AMD EPYC).", "levels of the glass in our DFT code, once with HSE06 and twice with dielectric-dependent PBE0, 6 runs (97 atoms): 240 to 477 s each on 16 vCPUs (AMD EPYC, Intel Xeon).", "melt and quench of the insulator on the channel with PET-MAD, 10 runs (234 atoms): 536 to 1,420 s each on 16 vCPUs (AMD EPYC, Intel Xeon).", "r²SCAN relaxation of the stack in our DFT code, 10 runs (234 atoms): 281 to 722 s each on 16 vCPUs (AMD EPYC, Intel Xeon)."]}